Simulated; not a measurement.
{"formula": "As2Te2S", "space_group": "R-3m", "property": "effective masses", "method": {"name": "r²SCAN+rVV10 without spin–orbit coupling or phonons, as the bare bands' conductivity masses, averaged over each edge's carriers at 300 K", "program": "The DFT code and BoltzTraP2 26.3.1", "known_error": "In our tests against HSE06 with spin–orbit coupling, r²SCAN's mean masses were 8% off for the electrons of 12 semiconductors and 13% off for the holes of nine, which were mostly too light."}, "notes": ["A carrier's mass is the harmonic mean over directions.", "The distance to the next band is the least at one k-point, among the states within 0.1 eV of the edge.", "Spin–orbit coupling on its heavy atoms can change the masses markedly.", "Coordinates of k are in the reciprocal axes of the conventional cell.", "The remaining notes are on the crystal's structure and ground state.", "Without spin–orbit coupling, a narrow gap in r²SCAN+rVV10 of a compound of Sb, Te, Hg or Tl can be too wide as well as too narrow.", "With spin–orbit coupling a gap in r²SCAN+rVV10 is usually too narrow, so it needn't be nearer the real one than the gap without."], "structure": {"cell": {"a": 3.903, "c": 29.141}, "sites": [["As", "6c", 0, 0, 0.3867], ["Te", "6c", 0, 0, 0.2241], ["S", "3a", 0, 0, 0]], "relaxed_in": "r²SCAN+rVV10", "starting_structure": "a calculated one from the Alexandria database"}, "values": {"electron_mass_mₑ": 0.14, "electron_masses_by_direction_mₑ": {"in the ab plane": 0.11, "along c": 0.33}, "electron_density_of_states_mass_mₑ": 0.16, "effective_density_of_conduction_states_at_300_K_per_cm3": 1.6e+18, "conduction_bottom_at": "Γ", "distance_to_the_next_conduction_band_eV": 0.25, "hole_mass_mₑ": 0.37, "hole_masses_by_direction_mₑ": {"in the ab plane": 0.36, "along c": 0.39}, "hole_density_of_states_mass_mₑ": 1.7, "effective_density_of_valence_states_at_300_K_per_cm3": 5.7e+19, "valence_top_at": "near k = (0.2, 0.02, 1.5)", "distance_to_the_next_valence_band_eV": 0.5}, "ground_state": {"method": "r²SCAN+rVV10", "program": "dft", "energy_above_hull_meV_per_atom": 31, "magnetic_order": "none"}, "run_times": {"this_property": ["r²SCAN+rVV10 single point with band energies, 3 runs (5 atoms, 242 k-points): from 8 s (bands at 1 k-point) to 18 s (bands at 163 k-points) on 4 vCPUs, summing to 39 s.", "r²SCAN+rVV10 single point with band energies, 4 runs (5 atoms, 242 k-points): from 6 s to 7 s (both of those: bands at 320 k-points) on 16 vCPUs (AMD EPYC), summing to 27 s.", "BoltzTraP2, band interpolation and Boltzmann transport (5 atoms, 5 bands, 707 irreducible k-points): 49 s on 4 vCPUs (AMD EPYC).", "Together these used 13 vCPU-minutes."]}}